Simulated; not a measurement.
{"kind": "the pinning of a ferroelectric domain wall by a point defect", "material": "PbTiO₃", "phase": "the tetragonal perovskite (P4mm), whose non-polar parent is cubic", "condition": "on its own relaxed lattice", "wall": "head-to-tail 90° wall on (101)", "defect": "Nb in place of Ti, with a charge of +1", "site": "at (0.5, 0.5, 0.5) of the non-polar parent's cell", "method": "Plane-wave PAW DFT at 0 K, with no applied field and no zero-point energy, in our DFT code, whose builds are named with the runs below. The main method is r²SCAN+rVV10, on whose forces the structures were relaxed. The periodic cell has 260 sites and two walls, and is 37 Å long. Its vectors are held at the clean cell's for each place. The defect repeats every 9.6 Å along the wall, one to 89 Å², and every energy is for that area. A uniform background balances its charge, with no correction. Its images make a charged sheet, whose field can attract a wall that is more polarisable than a domain. One wall was put at 7 places, 1.4 Å apart. At each, the defect began on its own site, wherever the switching had carried that, and its diffusion wasn't searched. Deep in a domain the defect lies 10.0 Å or more from either wall. Each time DFT relaxed it, the learned potential PET-MAD then relaxed 11 shaken copies, and DFT tried the lowest other forms that it found, and those from the wall's other places, if any. These walls slide easily, so each was held in place by one weighted sum of the polar shifts about it, with steps that PET-MAD proposed, and the barriers are read from those seven energies, which makes them lower bounds. At the lowest place the wall was then let go. The values in r²SCAN, PBEsol, LDA and HSE06 are single points on the main method's structures, which tend to agree better than separate relaxations would. In one test such points' barriers in the LDA and HSE06 changed by 15 mJ/m² with the cell's length, which is more than this wall's whole barrier, so those aren't given. Our DFT code's energies are on a shifted 2×2×1 k-mesh, at a cutoff of 540 eV (510 in HSE06). Its search for lower electronic states was on for each of those points, which were closed shells, without spin.", "numerical_checks": "For 55 cases in AlN, GaN and ZnO, a cell of 1.5 or 2 times the area, with longer columns, changed 54 bindings by 0.012 eV on average (7% of their mean size, and 0.15 eV at most, though some under 0.04 eV rose by half or more), and one by 0.22 eV, or 46% (GaN's N vacancy with a charge of +3, which took another form in the wider cell). But the barrier through the defect, less the clean wall's, fell in 46 of the 47 that have one, on average by about 100% of its mean size, and in nine enough to change its sign. For three defects in PbTiO₃, at 2.25 times the area, those two changes were 27% and 87%. For six at HfO₂'s Pbca wall, at twice the area, they were 7% and 104%, and for a charged vacancy the second changed sign. At another of HfO₂'s (010) walls three bindings fell by 8 to 38%, most for a charged vacancy that had held the wall partway through a step. So barriers, and such bindings, hold only for the cell that is named. Other walls of fluorites, and the niobates, hadn't been compared so. In 16 cases VASP's bindings on the same structures differed by 4% on average. Three times as many shaken copies changed none of 15 defects in AlN, HfO₂ and PbTiO₃ by over 1 meV, but shakes can miss a lower form altogether. Only fluorites can have had such starts, and the method says if they did. ", "series": ["The head-to-tail 90° wall on (101), in PbTiO₃, on its own relaxed lattice, with a defect at (0.5, 0.5, 0.5) of the non-polar parent's cell, in a supercell of 260 sites, changing the defect"], "lab_check": "No measured barrier or binding energy was found, nor any directly measured wall energy, so those are unchecked. The check on walls' widths was missed. In the main method PbTiO₃'s 90° wall has a width 2ξ of 3.5 Å, against 10 to 15 Å imaged at room temperature (65 to 77% less), and its energy of 70 mJ/m² is 40% above an estimate from those images (both as quoted in arXiv:cond-mat/0109257). Its 180° wall on SrTiO₃'s lattice goes from −90% to +90% in 1.4 cells, against 2 to 3 (arXiv:2209.01912). BaTiO₃'s 90° wall couldn't be compared, since its unstrained tetragonal phase is unstable at 0 K. PbTiO₃'s c/a is 1.086 in the main method and 1.167 in plain r²SCAN, against 1.064 at room temperature (2 and 10% more; doi:10.1107/S2052520616005114). Fe paired with an oxygen vacancy pins walls more than Nb does, as the hardening of PZT suggests (PMC5458888).", "doubts": ["Some of these results are doubtful; see the notes after them."], "frame": "The wall lies in the xy plane, with the domain A above it and B below, and a step moves it upwards, so that B grows. From the non-polar parent, A's cations are shifted against its anions towards +x, and B's towards −x, and at a 90° wall both towards +z as well. A row is a line of atoms along x.", "meanings": "The binding energy is how far the lowest of the wall's places lies below the defect deep in the domain that it prefers. It's about zero or negative for a defect that repels the wall. The highest climb is the largest rise from any place to a later one as the wall passes, where steps beyond those calculated are taken to have the clean barrier.", "binding_energy_eV": {"r²SCAN+rVV10": 0.072, "r²SCAN": 0.072, "PBEsol": 0.063, "LDA": 0.06, "HSE06": 0.066}, "energy_deep_in_B_less_that_deep_in_A_eV": {"r²SCAN+rVV10": -0.003, "r²SCAN": -0.003, "PBEsol": -0.003, "LDA": -0.004, "HSE06": -0.003}, "clean_wall's_barrier_eV": {"r²SCAN+rVV10": 0.043, "r²SCAN": 0.047, "PBEsol": 0.047}, "highest_climb_to_pass_the_defect_upwards_and_downwards_eV": {"r²SCAN+rVV10": [0.115, 0.165], "r²SCAN": [0.119, 0.172], "PBEsol": [0.11, 0.156]}, "as_the_wall_passes": {"states": ["defect deep in A", "wall 4.3 Å below the defect", "wall 2.9 Å below the defect", "wall 1.5 Å below the defect", "wall 0.1 Å below the defect", "wall 1.5 Å above the defect", "wall 2.7 Å above the defect", "wall 4.2 Å above the defect", "defect deep in B"], "energies_eV": {"r²SCAN+rVV10": [0.0, 0.042, 0.09, 0.0, -0.03, -0.075, -0.043, -0.062, -0.003], "r²SCAN": [0.0, 0.045, 0.097, 0.002, -0.028, -0.075, -0.042, -0.064, -0.003], "PBEsol": [0.0, 0.039, 0.09, 0.0, -0.024, -0.067, -0.033, -0.056, -0.003], "LDA": [0.0, 0.052, 0.004, -0.064, -0.061, -0.004], "HSE06": [0.0, 0.057, 0.014, -0.069, -0.069, -0.003]}}, "in_r²SCAN+rVV10": {"clean_wall_energy_mJ_per_m2": 69, "single_domain": {"lattice_Å": {"a": 3.875, "c": 4.21}, "change_of_polarisation_as_the_wall_passes_by_Berry_phases_µC_per_cm2": 142.2}, "deep_in_A": {"Nb in place of Ti": {"distances_to_the_nearest_counter_ions_Å": [1.83, 1.96, 1.98, 1.98, 1.99, 2.36], "Bader_charge": 2.82}, "furthest_move_of_a_host_atom": "Pb, by 0.13 Å"}, "deep_in_B": {"Nb in place of Ti": {"distances_to_the_nearest_counter_ions_Å": [1.83, 1.96, 1.98, 1.98, 1.99, 2.35], "Bader_charge": 2.82}, "furthest_move_of_a_host_atom": "Pb, by 0.13 Å"}, "at_the_lowest_of_the_wall's_places": {"Nb in place of Ti": {"distances_to_the_nearest_counter_ions_Å": [1.86, 1.92, 1.97, 1.97, 2.03, 2.29], "Bader_charge": 2.83}, "furthest_move_of_a_host_atom": "Pb, by 0.13 Å"}}, "from_the_last_filled_level_to_the_first_empty_one_on_the_k-mesh_deep_in_A_deep_in_B_and_at_the_lowest_place_eV": {"r²SCAN+rVV10": [2.29, 2.3, 2.36], "HSE06": [3.18, 3.18, 3.26], "with_the_walls_and_no_defect": {"r²SCAN+rVV10": 2.36, "HSE06": 3.27}}, "structure_in_r²SCAN+rVV10": {"about": "The atoms within 3.9 Å of the defect at the lowest of the wall's places, in Å from it.", "atoms": ["Nb 0.000 0.000 0.000", "O -1.385 0.000 1.240", "O 1.513 0.000 1.189", "O 0.153 1.951 -0.247", "O 0.153 -1.951 -0.247", "O -1.168 0.000 -1.659", "O 1.640 0.000 -1.603", "Pb -0.021 -1.994 -2.792", "Pb -0.021 1.994 -2.792", "Pb 2.804 -2.000 0.151", "Pb 2.804 2.001 0.151", "Pb -3.045 -1.947 0.128", "Pb -3.045 1.948 0.128", "Pb 0.272 -1.960 3.042", "Pb 0.272 1.961 3.041", "Ti -0.027 -3.894 0.032", "Ti -0.027 3.894 0.032"]}, "notes_on_the_results": {"doubts": ["The potential steps by 0.14 V at the wall, and the periodic cell distorts that, which can move this charged defect's energies by about 0.07 eV."]}, "run_times": ["r²SCAN+rVV10 relaxation of the unit cell in our DFT code, with starts or steps proposed by the learned potential PET-MAD, and its Berry phases (5 atoms): 31 s on 8 vCPUs (AMD EPYC).", "r²SCAN+rVV10 relaxations and elastic bands of a clean wall in our DFT code, with starts or steps proposed by the learned potential PET-MAD (65 atoms): 1,743 s on 8 vCPUs (AMD EPYC).", "r²SCAN+rVV10 single points in our DFT code, with a search for lower electronic states (65 atoms): 338 s on 8 vCPUs (AMD EPYC).", "r²SCAN+rVV10 relaxations of the clean wall in the defect's cell, in our DFT code, with starts or steps proposed by the learned potential PET-MAD (260 atoms): 1,475 s on 32 vCPUs (AMD EPYC).", "r²SCAN+rVV10 relaxations of the defect with the wall at one place, in our DFT code, with starts or steps proposed by the learned potential PET-MAD, 10 runs (260 atoms): 251 to 1,035 s each on 16 vCPUs (AMD EPYC).", "r²SCAN+rVV10 relaxations in our DFT code, where the defect's forms at the wall's places differed, from each other's: 6 s on 16 vCPUs (AMD EPYC).", "r²SCAN+rVV10 single points in our DFT code, with a search for lower electronic states, 2 runs (260 atoms): 1,454 to 3,047 s each on 16 vCPUs (AMD EPYC).", "r²SCAN single points in our DFT code, with a search for lower electronic states, 2 runs (260 atoms): 1,357 to 2,589 s each on 16 vCPUs (AMD EPYC).", "PBEsol single points in our DFT code, with a search for lower electronic states, 2 runs (260 atoms): 357 to 637 s each on 16 vCPUs (AMD EPYC).", "LDA single points in our DFT code, with a search for lower electronic states, 2 runs (260 atoms): 306 to 587 s each on 16 vCPUs (AMD EPYC).", "HSE06 single points in our DFT code, with a search for lower electronic states, 2 runs (260 atoms): 188 to 313 s each on one H200."]}